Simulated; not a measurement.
{"formula": "TiCoPtZn", "space_group": "F-43m", "property": "magnetic moments under pressure", "method": {"name": "r²SCAN, from cells of slightly less and more volume with the shape and atoms relaxed, at 0 K", "program": "dft", "known_error": "In our tests of r²SCAN on three strongly magnetic metals, the net moment's fall with pressure was within 12% of the measured one in two of them, but three times too small in YFe₂, and in 29 crystals whose d ln m/d ln V was 1 or more, another meta-GGA found no magnetic order in half, and typically differed by a factor of two in the rest."}, "notes": ["The values leave out spin–orbit coupling.", "The remaining notes are on the crystal's structure and ground state.", "r²SCAN can give a metal moments that are too large, or that the real one lacks, and can choose the wrong order."], "values": {"log_moment_slope_with_log_volume": 0.97, "hydrostatic_bulk_modulus_GPa": 183}, "structure": {"cell": {"a": 6.036}, "sites": [["Ti", "4a", 0, 0, 0], ["Co", "4c", 0.25, 0.25, 0.25], ["Pt", "4d", 0.75, 0.75, 0.75], ["Zn", "4b", 0.5, 0.5, 0.5]], "relaxed_in": "r²SCAN", "starting_structure": "a calculated one from the Alexandria database"}, "ground_state": {"method": "r²SCAN", "program": "dft", "energy_above_hull_meV_per_atom": 0, "magnetic_order": "antiferromagnetic"}, "notes_on_the_results": {"notes": ["With 2% less and more volume (steps of 0.02 in ln V), and the shape and atoms relaxed, in the same magnetic order, the pressure changes by +3.83 and −3.49 GPa, which is a bulk modulus of 183 GPa.", "The integral of the spin density's size, which is 0.50 μB per atom, changes by −1.97% when squeezed and by +1.92% when stretched, so d ln m/d ln V is 0.97."]}, "run_times": {"this_property": ["r²SCAN relaxation in a fixed cell, 5 runs (8 atoms, 768 k-points, spin-polarised, 1 step): 13 to 40 s each on 16 vCPUs (Intel Xeon), summing to 1.8 min."]}}